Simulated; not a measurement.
{"formula": "CaCO3", "space_group": "R-3c", "property": "the electronic and static permittivities, Born charges and optical vibrations at Γ", "method": {"name": "the dielectric response, starting from the crystal as relaxed in HSEsol", "program": "our DFT code", "run_in": "HSEsol", "as_run": ["Our DFT code calculated the response to a field and the vibrations at Γ by perturbation theory in HSEsol, for the relaxed crystal."], "by_quantity": ["birefringence: HSEsol, of the electrons alone, at long wavelengths; in size", "refractive index: HSEsol, of the electrons alone, at long wavelengths"], "in_general": "Perturbation theory gives the electronic permittivity and, except in most magnets, the Born charges. Where it can't take the ground state's functional, another stands in. Harmonic vibrations give the ions' part. Against measurements, r²SCAN's electronic permittivity was typically 5% off (HSE06's 2%), at worst 31% high or 66% low, and the top frequency 3%. Across 120 crystals, r²SCAN's static permittivity was typically 4% off below 20, and 21% above. Our DFT code gives the electrons' response and force constants. A repeat uses VASP. Our own scripts take slopes where runs give only forces or Berry phases, impose symmetry and sum rules, find the modes, and apply Gonze and Lee's formulas."}, "notes": ["Our DFT code calculated the response to a field and the vibrations at Γ by perturbation theory in HSEsol, for the relaxed crystal."], "values": {"electronic_permittivity": 2.57, "static_permittivity": 8.0, "refractive_index": 1.603, "birefringence": 0.162, "lowest_optical_vibration_at_Γ_in_cm⁻¹": 105, "highest_vibration_at_Γ_without_the_longitudinal_shift_in_cm⁻¹": 1505, "highest_vibration_at_Γ_with_the_longitudinal_shift_in_cm⁻¹": 1625}, "structure": {"cell": {"a": 4.968, "c": 16.873}, "sites": [["Ca", "6b", 0, 0, 0], ["C", "6a", 0, 0, 0.25], ["O", "18e", 0.257, 0, 0.25]], "relaxed_in": "HSEsol", "starting_structure": "a measured one from the Crystallography Open Database"}, "notes_on_the_results": {"notes": ["Electronic permittivity ε∞, with the ions held: 2.74 in the plane of a and b and 2.23 along c, with a mean of 2.57. Well below the gap and above the vibrations, the mean gives a refractive index of 1.603, and the birefringence is 0.162, with the lower index for a field along c.", "Born charges in e, as means over directions: Ca +2.44, C +2.31 (principal values +0.38, +3.27 and +3.27), O −1.58 (principal values −2.59, −1.34 and −0.82).", "Static permittivity, with the ions free and the cell held: 8.32 in the plane of a and b and 7.24 along c, with a mean of 7.96. Of the 5.39 that the ions add to the mean, 1.43 comes from the vibration at 110 cm⁻¹ (kinetic energy 72% O and 27% Ca), 1.30 from that at 298 cm⁻¹ (51% O and 44% Ca) and 1.09 from that at 105 cm⁻¹ (79% O and 19% Ca). The polar vibrations' mean frequency, weighted by what each adds and taken over inverse squares, is 147 cm⁻¹.", "Optical vibrations at Γ, without the longitudinal shift, run from 105 to 1505 cm⁻¹, and number 27. The lowest one's kinetic energy is 79% O and 19% Ca, and the highest one's 73% C and 27% O. With the field that a long polar wave brings, the highest frequency in any direction is 1625 cm⁻¹."]}, "run_times": {"this_calculation": ["Our DFT code, HSEsol DFPT Γ-point phonons with their ground state (10 atoms, 108 k-points): 8.2 min on 16 vCPUs (AMD EPYC).", "Our DFT code, HSEsol single point (10 atoms, 25 k-points): 12 s on 16 vCPUs (AMD EPYC).", "Our DFT code, HSEsol DFPT permittivity and Born charges with their ground state (10 atoms, 25 k-points, 72-point k-mesh for the field's response in a reduced basis, 3×3×3 k-mesh for the exact exchange in that response): 7.2 min on 16 vCPUs (AMD EPYC).", "Together these used 4.2 vCPU-hours."]}}